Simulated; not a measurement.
{"film": "amorphous Ga–Zn oxide (Ga:Zn = 1:2)", "defect": "an oxygen vacancy", "method": "Plane-wave PAW DFT in VASP 6.6.1, with the potentials In_d, Ga_d_GW, Zn, O and H, at 450 eV, in a periodic amorphous cell of about 72 metal atoms, made self-consistent at the one k-point (¼, ¼, ¼). Each run begins with a rough one in PBEsol, which in a charged cell gives a BRMIX warning, as it starts from neutral atoms. Every run is a single point at a structure that r²SCAN relaxed in our DFT code, in a cell that a learned potential had quenched. A defect's structure is a minimum from a search about one site. It needn't be the lowest there, nor its charge the stable one. The cell has one defect for about 100 O, and a uniform background cancels any charge. Its O are matched to the perfect film's by the least movement, which also names any vacant site, and a distance from the defect is from the nearest of that site and its H. The O K edge is the absorption of X-rays by one O's 1s electron, in the dipole approximation, as the mean of three polarisations. The cell is made self-consistent, without spin, with a whole 1s electron or half of one taken from that O and from the cell, in the meta-GGA r²SCAN or LAK. With that density held, the empty levels are found at four special k-points. A line's energy is its level, plus the cost in total energy of the whole hole in the same functional, plus one constant for each method, which puts crystalline ZnO's highest peak at 537.6 eV, the median of seven published spectra, which span 1.1 eV. Lines are Gaussians, 1 eV wide at half height, and there are no vibrations or excitations of a second electron. Everything is for 528 to 548 eV. The edge is where the cross-section first reaches 0.25 Mb, the mean energy is weighted by it, and a peak is a maximum that stands out by 3% of the highest. An initial-state shift is the depth of r²SCAN's 1s level with no hole, less the mean in the perfect cell. For that, the levels of the half of the atoms that lie furthest from the defect are aligned with the perfect cell's. The O is the hydroxyl's, or at a vacancy the one within 4 Å whose level the vacancy changes most, up or down. It's compared with the O at the same site of the perfect film. A film's spectrum would be the mean over all its O. The initial-state shifts aren't corrected for the charged defect's periodic images or background. In, Ga and Zn count as bonded to O within 2.65, 2.35 and 2.5 Å, and to H within 2.45, 2.2 and 2.25, and H to O within 1.3.", "film's_making": "The film is modelled by 7 cubic, periodic and stoichiometric cells of 156 atoms, with no surface and no hydrogen of their own. A learned potential cooled each from a melt, at 30 K/ps from 1,900 to 700 K, at no pressure. Most compositions were cooled more slowly, but those like this one then tend to crystallise. 1 more of this film's cells was dropped for beginning to crystallise. r²SCAN relaxed the cells to zero pressure, though a cube keeps a shear stress of about 1 GPa, and aged them: it put a vacancy (neutral, and +2) or a proton at each O, or a hydride beside each metal atom, relaxed, undid that and relaxed again, and kept any form that was over 0.04 eV lower with no O–O or metal–metal bond. A wider search can still find lower ones. A sputtered or ALD film isn't made so, and its structure may differ.", "known_errors": "At three sites in r²SCAN with a whole hole, a 3×3×3 mesh in place of the four k-points changed the cross-section by 1% on average, and moved the edge and peaks by at most 0.1 eV, though a faint peak can come or go. No larger cell was tried, and no second code has repeated a spectrum.", "lab_check": "Six measured peaks of crystalline β-Ga₂O₃, In₂O₃ and Mg(OH)₂ were compared with our nearest ones. On the scale that we had fixed beforehand, from the highest peaks of ZnO and MgO, r²SCAN's with a whole hole were 1.0 eV off on average, or 30% of the peaks' spacing, which misses our bar of 15%. That matched different peaks of MgO, so after seeing the spectra we set the scale here on ZnO alone. On it the miss is 0.5 eV (15%) with a whole hole in either functional, which is no fresh test. Half a hole does as well on the oxides, but gives no separate first peak in the hydroxide. The heights weren't checked, and we found no measured spectrum of a film like these or of a defect.", "series": "O K edges: oxygen vacancies in amorphous Ga–Zn oxide (Ga:Zn = 1:2)", "cell": {"name": "cell 2, site 95", "atoms_with_no_defect": "Ga24 Zn48 O84", "side_Å": 12.45, "film's_density_g/cm³": 5.14}, "charge": "+2", "metals_about_the_vacant_site_in_the_perfect_film": "GaZn2", "atoms_within_4_Å_of_the_defect_or_described_below,_by_their_numbers_in_this_cell,_xyz_in_Å": "the vacant site: 0.00 0.00 0.00; Zn 69: -0.45 -2.21 -1.05; Zn 43: 1.13 2.14 -0.74; O 95: 0.17 -1.15 -2.53; O 153: 2.09 1.73 0.86; Ga 3: 2.28 0.16 1.71; O 148: -0.59 -1.94 2.06; O 89: -1.17 1.99 2.05; Ga 21: 1.36 0.27 -2.79; O 128: 0.45 1.84 -2.57; O 83: 2.36 -1.61 1.45; O 72: -2.28 -2.37 -0.72; O 124: 2.80 0.90 -1.73; O 73: 1.13 0.50 3.20; Ga 11: -1.70 2.93 0.59; O 131: -0.19 3.46 -0.30; O 92: -3.01 1.87 -0.15; O 147: 2.62 -1.93 -1.45; O 112: 0.45 -3.68 -0.03; O 97: -2.80 0.14 -2.57; Zn 40: 2.42 -2.99 0.09; Zn 56: -2.36 -1.52 2.65; Ga 10: 0.20 2.10 3.24; Zn 30: 0.14 -1.21 3.72", "about_this_form": ["The film doesn't go back once this defect is undone, so its changes include a lasting rearrangement."], "O": "atom 73", "is": "the most changed O within 4 Å", "neighbours_(and_how_many_O_each_metal_has)": "Ga at 1.86 Å (4 O), Ga at 1.91 Å (4 O), Zn at 2.05 Å (4 O), Zn at 2.05 Å (4 O)", "from_the_defect_Å": 3.43, "in_the_perfect_film": "Ga at 1.83 Å (4 O), Ga at 1.84 Å (4 O), Zn at 1.97 Å (4 O)", "moved_from_there_Å": 0.41, "initial-state_shift_in_r²SCAN_eV": 0.53, "of_which_the_change_from_the_perfect_film_eV": 0.58, "absorption_in_the_perfect_film": {"cross-section_in_Mb_at_every_0.5_eV_from_528_eV": {"r²SCAN, whole hole": "0.00 0.00 0.00 0.00 0.00 0.00 0.01 0.03 0.08 0.18 0.33 0.57 0.87 1.02 1.03 1.07 1.01 0.93 0.98 0.97 0.85 0.74 0.67 0.57 0.48 0.47 0.49 0.49 0.49 0.46 0.42 0.43 0.46 0.48 0.48 0.44 0.37 0.32 0.32 0.33 0.33", "r²SCAN, half a hole": "0.00 0.00 0.00 0.00 0.00 0.00 0.02 0.05 0.12 0.20 0.30 0.45 0.62 0.80 0.98 1.03 0.97 1.02 1.17 1.19 1.08 0.97 0.87 0.74 0.67 0.66 0.67 0.66 0.63 0.57 0.54 0.53 0.53 0.59 0.59 0.53 0.44 0.40 0.39 0.38 0.36", "LAK, whole hole": "0.00 0.00 0.00 0.00 0.00 0.00 0.01 0.03 0.09 0.19 0.36 0.60 0.89 0.99 1.00 1.04 0.98 0.90 0.93 0.91 0.80 0.70 0.63 0.55 0.47 0.45 0.48 0.48 0.47 0.45 0.42 0.43 0.45 0.46 0.47 0.42 0.36 0.32 0.31 0.32 0.31"}, "peaks_in_eV_(and_Mb)": {"r²SCAN, whole hole": "535.5 (1.07), 537.2 (1.00), 544.8 (0.49)", "r²SCAN, half a hole": "535.4 (1.04), 537.3 (1.21), 544.8 (0.60)", "LAK, whole hole": "535.5 (1.04), 537.1 (0.94), 541.2 (0.48), 544.8 (0.47)"}, "edge_eV": {"r²SCAN, whole hole": 532.74, "r²SCAN, half a hole": 532.77, "LAK, whole hole": 532.7}, "mean_energy_eV": {"r²SCAN, whole hole": 538.95, "r²SCAN, half a hole": 539.38, "LAK, whole hole": 538.91}}, "absorption_with_the_defect": {"cross-section_in_Mb_at_every_0.5_eV_from_528_eV": {"r²SCAN, whole hole": "0.00 0.00 0.00 0.00 0.00 0.00 0.00 0.01 0.03 0.10 0.26 0.51 0.79 0.96 0.98 0.97 0.99 0.95 0.88 1.00 1.09 0.99 0.80 0.68 0.64 0.58 0.55 0.55 0.56 0.55 0.50 0.47 0.47 0.44 0.40 0.36 0.32 0.30 0.30 0.32 0.29", "r²SCAN, half a hole": "0.00 0.00 0.00 0.00 0.00 0.00 0.00 0.02 0.07 0.16 0.28 0.46 0.63 0.73 0.85 0.99 0.95 0.80 0.86 1.11 1.31 1.27 1.07 0.94 0.84 0.78 0.77 0.77 0.76 0.68 0.61 0.61 0.59 0.56 0.51 0.45 0.39 0.38 0.41 0.38 0.32", "LAK, whole hole": "0.00 0.00 0.00 0.00 0.00 0.00 0.00 0.01 0.04 0.14 0.32 0.55 0.79 0.95 0.95 0.93 0.96 0.90 0.85 0.97 1.01 0.90 0.75 0.66 0.62 0.56 0.53 0.54 0.54 0.55 0.49 0.45 0.44 0.43 0.40 0.35 0.31 0.28 0.29 0.31 0.28"}, "peaks_in_eV_(and_Mb)": {"r²SCAN, whole hole": "536.0 (0.99), 537.9 (1.09)", "r²SCAN, half a hole": "535.6 (1.01), 538.2 (1.33)", "LAK, whole hole": "534.7 (0.97), 537.8 (1.02)"}, "edge_eV": {"r²SCAN, whole hole": 532.97, "r²SCAN, half a hole": 532.89, "LAK, whole hole": 532.83}, "mean_energy_eV": {"r²SCAN, whole hole": 539.08, "r²SCAN, half a hole": 539.54, "LAK, whole hole": 539.02}}, "change_from_the_perfect_film_eV": {"edge": {"r²SCAN, whole hole": 0.23, "r²SCAN, half a hole": 0.11, "LAK, whole hole": 0.14}, "mean energy": {"r²SCAN, whole hole": 0.12, "r²SCAN, half a hole": 0.16, "LAK, whole hole": 0.11}}, "run_times": ["r²SCAN ground state, with core levels and field gradients, in VASP, 2 runs (155 to 156 atoms): 469 to 499 s each on 16 vCPUs (Intel Xeon).", "r²SCAN single point with a core hole, and its absorption at that density, in VASP, 2 runs (155 to 156 atoms): 1,274 to 1,546 s each on 16 vCPUs (AMD EPYC, Intel Xeon).", "r²SCAN single point with half a core hole, and its absorption at that density, in VASP, 2 runs (155 to 156 atoms): 1,196 to 1,887 s each on 16 vCPUs (AMD EPYC).", "LAK single point with a core hole, and its absorption at that density, in VASP, 2 runs (155 to 156 atoms): 1,561 to 1,592 s each on 16 vCPUs (AMD EPYC, Intel Xeon).", "LAK ground state, with core levels and field gradients, in VASP, 2 runs (155 to 156 atoms): 324 to 544 s each on 16 vCPUs (AMD EPYC, Intel Xeon)."]}